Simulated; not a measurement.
{"film": "amorphous Ga₂O₃", "defect": "one H in an oxygen vacancy", "method": "Plane-wave PAW DFT in VASP 6.6.1, with the potentials In_d, Ga_d_GW, Zn, O and H, at 450 eV, in a periodic amorphous cell of about 72 metal atoms, made self-consistent at the one k-point (¼, ¼, ¼). Each run begins with a rough one in PBEsol, which in a charged cell gives a BRMIX warning, as it starts from neutral atoms. Every run is a single point at a structure that r²SCAN relaxed in our DFT code, in a cell that a learned potential had quenched. A defect's structure is a minimum from a search about one site. It needn't be the lowest there, nor its charge the stable one. The cell has one defect for about 100 O, and a uniform background cancels any charge. Its O are matched to the perfect film's by the least movement, which also names any vacant site, and a distance from the defect is from the nearest of that site and its H. r²SCAN and LAK are meta-GGAs, and HSE06 is a screened hybrid. A hyperfine coupling, as ESR or ENDOR sees it, is between the cell's one unpaired electron and a nucleus, with the atoms at rest, scalar relativity and no spin–orbit coupling. It has an isotropic (Fermi contact) part and a dipolar one, and its principal values include both. The core's polarisation is included for O, and left out for the metals. The nuclear g-factors are 5.586 for ¹H, −0.758 for ¹⁷O, 1.231 for ¹¹⁵In, 1.344 for ⁶⁹Ga and 0.350 for ⁶⁷Zn, from PySCF's table. An atom's spin is that within its own sphere, so the atoms' spins add up to less than one, and H's small sphere holds only about 37% of a neutral H atom's. The spread is the share of the atoms over which the spin lies, by the participation ratio of their spins' sizes. The pattern's standard deviation is that in field of all the ESR lines together, resolved splittings included, from the couplings of all the cell's In, Ga and H, taken as those isotopes, over all directions, at a g of 2 and in a much greater field. It isn't one line's width, and where one nucleus gives most of it, ESR may see separate lines. In, Ga and Zn count as bonded to O within 2.65, 2.35 and 2.5 Å, and to H within 2.45, 2.2 and 2.25, and H to O within 1.3.", "film's_making": "The film is modelled by 8 cubic, periodic and stoichiometric cells of 180 atoms, with no surface and no hydrogen of their own. A learned potential cooled each from a melt, at 10 K/ps from 1,900 to 700 K, at no pressure. r²SCAN relaxed the cells to zero pressure, though a cube keeps a shear stress of about 1 GPa, and aged them: it put a vacancy (neutral, and +2) or a proton at each O, or a hydride beside each metal atom, relaxed, undid that and relaxed again, and kept any form that was over 0.04 eV lower with no O–O or metal–metal bond. A wider search can still find lower ones. A sputtered or ALD film isn't made so, and its structure may differ.", "known_errors": "Such a form is almost never the stable one, and many sites have none. Of about 2,100, 99% lay over the mean of the two neighbouring charges in HSE06, and a neutral H atom by 1.7 to 3.2 eV. In eight small radicals in r²SCAN, each element's largest principal values were on average within 3% of those of PySCF with all electrons. In another, whose spin lies in a p orbital of O, r²SCAN's isotropic part there was 50% too large, and HSE06's 4%. At a Zn with spin in its d shell, the core's term that is left out can exceed the isotropic coupling. In six defects' cells in r²SCAN, four k-points moved the largest isotropic coupling by at most 3%, though in three the gap closed, so a larger cell, which wasn't tried, might not hold the electron so. LAK's and HSE06's values are at r²SCAN's structure, and would differ at their own. No second code has repeated a film.", "lab_check": "Against the largest principal values at ten nuclei, of interstitial Zn in ZnSe, H in CaF₂, muonium in MgO and the radicals ZnH, GaO and InO, HSE06's median miss was 5%, with eight within 30%, which passes our bars of 15% and three quarters. r²SCAN's was 5%, and LAK's 6%. But the only Ga and In among them, in GaO and InO, were 46 and 68% too small in HSE06, 30 and 44% in r²SCAN, and 10 and 12% in LAK. We found no measured coupling of a vacancy, or in a film.", "series": "Hyperfine couplings: single H atoms in oxygen vacancies in amorphous Ga₂O₃", "cell": {"name": "cell 2, site 148, from a later search", "atoms_with_no_defect": "Ga72 O108", "side_Å": 12.88, "film's_density_g/cm³": 5.26}, "charge": "0", "hydrogen_is": "H on metal", "metals_about_the_vacant_site_in_the_perfect_film": "Ga3", "atoms_within_4_Å_of_the_defect_or_described_below,_by_their_numbers_in_this_cell,_xyz_in_Å": "the vacant site: 0.66 0.74 0.72; H 179: 0.00 0.00 0.00; Ga 39: 0.23 -0.41 1.60; Ga 19: 0.63 2.40 0.83; Ga 14: 0.70 -0.90 -1.60; O 157: 2.21 -1.06 -0.50; O 144: -1.05 -1.52 -1.69; O 113: -0.38 -2.22 1.15; O 148: 1.81 -0.72 2.50; O 150: 2.33 2.51 -0.20; Ga 20: 2.91 0.81 -0.78; O 105: -1.34 2.48 1.31; O 93: 1.46 0.85 -2.14; Ga 2: -1.73 -2.25 -0.13; O 143: -0.20 2.93 -0.94; O 131: -1.32 -0.10 2.64; O 124: 1.10 3.68 2.10; Ga 35: -2.05 2.64 -0.33; Ga 24: 3.63 0.26 2.32; O 86: -3.13 1.25 -0.74; O 95: 2.81 1.81 3.22; O 109: 4.16 0.54 0.56; Ga 58: -2.09 1.67 2.82; O 73: -0.49 2.23 3.79; O 97: -3.26 -1.46 0.65; Ga 0: 1.32 2.76 3.82; O 79: 1.32 -1.54 -3.25; Ga 23: 0.67 2.67 -2.71; Ga 49: 2.72 4.16 -0.97; Ga 45: 2.65 -2.25 3.21", "electrons": "one more than O²⁻, OH⁻, H⁻ and H₂ need", "spin's_spread": {"r²SCAN": 0.033, "LAK": 0.033, "HSE06": 0.03}, "atom_with_the_most_spin_in_its_sphere": {"r²SCAN": "Ga 19", "LAK": "Ga 19", "HSE06": "Ga 19"}, "nuclei,_which_are_any_H_and_the_atoms_with_the_most_spin_or_contact_density": [{"nucleus": "¹H of atom 179", "neighbours_(and_how_many_O_each_metal_has)": "Ga at 1.67 Å (3 O), Ga at 1.97 Å (4 O); nearest O at 2.50 and 2.51 Å", "spin_in_s,_p_and_d": {"r²SCAN": "0.041 0.002 0.000", "LAK": "0.038 0.002 0.000", "HSE06": "0.039 0.001 0.000"}, "isotropic_coupling_MHz": {"r²SCAN": 164, "LAK": 152, "HSE06": 152}, "principal_values_MHz": {"r²SCAN": [158, 160, 175], "LAK": [145, 147, 164], "HSE06": [145, 148, 164]}}, {"nucleus": "⁶⁹Ga of atom 19", "neighbours": "O at 1.86, 1.99, 2.02 and 2.03 Å; nearest metal Ga at 2.92 Å", "from_the_defect_Å": 1.67, "in_the_perfect_film": "O at 1.83, 1.86, 1.94, 1.99 and 2.02 Å; nearest metal Ga at 2.80 Å", "moved_from_there_Å": 0.26, "spin_in_s,_p_and_d": {"r²SCAN": "0.126 0.105 0.009", "LAK": "0.129 0.106 0.008", "HSE06": "0.129 0.106 0.011"}, "isotropic_coupling_MHz": {"r²SCAN": 2475, "LAK": 2549, "HSE06": 2502}, "principal_values_MHz": {"r²SCAN": [2408, 2409, 2608], "LAK": [2475, 2478, 2692], "HSE06": [2434, 2435, 2639]}}, {"nucleus": "¹⁷O of atom 105", "neighbours_(and_how_many_O_each_metal_has)": "Ga at 1.79 Å (4 O), Ga at 1.87 Å (5 O), Ga at 2.02 Å (4 O)", "from_the_defect_Å": 2.72, "in_the_perfect_film": "Ga at 1.81 Å (4 O), Ga at 1.85 Å (4 O), Ga at 2.02 Å (5 O)", "moved_from_there_Å": 0.19, "spin_in_s,_p_and_d": {"r²SCAN": "0.006 0.045 0.000", "LAK": "0.006 0.046 0.000", "HSE06": "0.006 0.045 0.000"}, "isotropic_coupling_MHz": {"r²SCAN": -50.3, "LAK": -52.7, "HSE06": -49.6}, "principal_values_MHz": {"r²SCAN": [-40.9, -41.0, -69.0], "LAK": [-43.6, -43.8, -70.9], "HSE06": [-40.2, -40.3, -68.3]}}, {"nucleus": "¹⁷O of atom 150", "neighbours_(and_how_many_O_each_metal_has)": "Ga at 1.87 Å (4 O), Ga at 1.88 Å (5 O), Ga at 1.99 Å (4 O)", "from_the_defect_Å": 2.6, "in_the_perfect_film": "Ga at 1.83 Å (4 O), Ga at 1.90 Å (5 O), Ga at 1.99 Å (5 O)", "moved_from_there_Å": 0.24, "spin_in_s,_p_and_d": {"r²SCAN": "0.008 0.038 0.000", "LAK": "0.008 0.041 0.000", "HSE06": "0.008 0.037 0.000"}, "isotropic_coupling_MHz": {"r²SCAN": -72.1, "LAK": -72.1, "HSE06": -70.5}, "principal_values_MHz": {"r²SCAN": [-64.4, -64.5, -87.4], "LAK": [-64.4, -64.6, -87.3], "HSE06": [-62.7, -62.9, -85.9]}}, {"nucleus": "⁶⁹Ga of atom 39", "neighbours": "O at 1.85, 1.89 and 1.95 Å; H at 1.67 Å; nearest metal Ga at 2.95 Å", "from_the_defect_Å": 1.52, "in_the_perfect_film": "O at 1.83, 1.86, 1.88, 2.03 and 2.15 Å; nearest metal Ga at 3.02 Å", "moved_from_there_Å": 0.61, "spin_in_s,_p_and_d": {"r²SCAN": "0.002 0.021 0.018", "LAK": "0.000 0.019 0.018", "HSE06": "0.002 0.023 0.018"}, "isotropic_coupling_MHz": {"r²SCAN": 31.4, "LAK": -1.1, "HSE06": 24.8}, "principal_values_MHz": {"r²SCAN": [3.8, 9.5, 81.0], "LAK": [-24.1, -30.8, 51.6], "HSE06": [2.3, -3.4, 75.6]}}, {"nucleus": "⁶⁹Ga of atom 14", "neighbours": "O at 1.86, 1.87, 1.88 and 1.98 Å; H at 1.97 Å; nearest metal Ga at 2.91 Å", "from_the_defect_Å": 1.97, "in_the_perfect_film": "O at 1.82, 1.83, 1.84 and 1.97 Å; nearest metal Ga at 2.77 Å", "moved_from_there_Å": 0.23, "spin_in_s,_p_and_d": {"r²SCAN": "0.011 0.012 0.007", "LAK": "0.010 0.011 0.006", "HSE06": "0.010 0.011 0.007"}, "isotropic_coupling_MHz": {"r²SCAN": 207, "LAK": 184, "HSE06": 179}, "principal_values_MHz": {"r²SCAN": [195, 198, 227], "LAK": [172, 175, 206], "HSE06": [168, 171, 199]}}, {"nucleus": "⁶⁹Ga of atom 49", "neighbours": "O at 1.81, 1.87, 1.88 and 1.93 Å; nearest metal Ga at 2.99 Å", "from_the_defect_Å": 4.33, "in_the_perfect_film": "O at 1.81, 1.83, 1.89 and 1.93 Å; nearest metal Ga at 2.98 Å", "moved_from_there_Å": 0.03, "spin_in_s,_p_and_d": {"r²SCAN": "0.005 0.004 0.001", "LAK": "0.004 0.004 0.001", "HSE06": "0.004 0.004 0.001"}, "isotropic_coupling_MHz": {"r²SCAN": 95, "LAK": 86, "HSE06": 80}, "principal_values_MHz": {"r²SCAN": [91, 92, 101], "LAK": [82, 82, 92], "HSE06": [76, 77, 86]}}, {"nucleus": "⁶⁹Ga of atom 45", "neighbours": "O at 1.85, 1.89, 1.90, 1.91 and 2.12 Å; nearest metal Ga at 2.85 Å", "from_the_defect_Å": 4.37, "in_the_perfect_film": "O at 1.83, 1.86, 1.89, 1.91 and 2.11 Å; nearest metal Ga at 2.83 Å", "moved_from_there_Å": 0.18, "spin_in_s,_p_and_d": {"r²SCAN": "0.003 0.004 0.001", "LAK": "0.003 0.004 0.001", "HSE06": "0.003 0.003 0.001"}, "isotropic_coupling_MHz": {"r²SCAN": 67.2, "LAK": 62.1, "HSE06": 57.5}, "principal_values_MHz": {"r²SCAN": [64.5, 64.8, 72.4], "LAK": [59.2, 59.4, 67.6], "HSE06": [55.0, 55.1, 62.4]}}], "ESR_pattern's_standard_deviation_mT": {"whole": {"r²SCAN": 99.5, "LAK": 102.3, "HSE06": 100.4}, "without_the_nucleus_that_adds_most": {"r²SCAN": 10.5, "LAK": 9.4, "HSE06": 9.1}}, "run_times": ["r²SCAN single point with spin, and hyperfine couplings, in VASP (180 atoms): 1,254 s on 16 vCPUs (AMD EPYC).", "LAK single point with spin, and hyperfine couplings, in VASP (180 atoms): 1,544 s on 16 vCPUs (AMD EPYC).", "HSE06 single point with spin, and hyperfine couplings, in VASP (180 atoms): 3,036 s on 32 vCPUs (Intel Xeon)."]}